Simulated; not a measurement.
{"material": "amorphous Hf₈₀Zr₁₁Mg₉ oxynitride with 35% N", "nominal_atomic_percent": {"Hf": 30.47, "Mg": 3.43, "N": 21.67, "O": 40.24, "Zr": 4.19}, "how_its_cells_were_made": "The learned potential PET-MAD-S 1.6 cooled 6 melts of about 102 atoms (starting temperature 4200 to 4500 K) at 93 to 290 K/ps, with its pressure corrected to DFT's, to 45% of their starting temperature, and then to 300 K in a few ps. VASP, in r²SCAN+rVV10 without spin, then relaxed each glass's atoms and volume at 0 K. Springs kept the hot anions from pairing. So fast a quench leaves more disorder than a real glass has, and the composition may really crystallise or unmix.", "cell": "Number 1 of 6. One cell's values scatter about the glass's.", "atoms_in_the_cell": {"Hf": 31, "Mg": 4, "N": 22, "O": 41, "Zr": 4}, "structure": {"method": "A learned potential's quench, last relaxed in r²SCAN+rVV10 by our DFT code.", "cubic_cell_side_angstrom": 10.822, "positions_angstrom": {"Hf": [[6.78, 6.33, 0.63], [0.58, 10.05, 2.99], [3.86, 3.93, 7.52], [9.33, 4.16, 0.73], [5.36, 0.45, 8.75], [1.62, 3.79, 10.45], [5.31, 3.31, 10.08], [7.0, 3.93, 3.21], [9.3, 4.68, 5.91], [7.18, 10.12, 6.05], [8.25, 9.82, 2.97], [6.72, 2.87, 6.64], [3.8, 6.63, 10.36], [9.44, 1.93, 3.7], [9.15, 8.59, 10.67], [2.0, 2.11, 4.7], [0.07, 6.03, 8.33], [1.47, 7.79, 5.14], [0.84, 7.03, 0.99], [3.65, 7.93, 2.56], [7.26, 5.6, 8.45], [5.97, 9.44, 0.75], [9.13, 6.94, 3.03], [3.77, 4.08, 1.92], [3.98, 9.86, 5.3], [1.23, 8.91, 8.69], [6.35, 7.14, 5.17], [2.41, 1.06, 8.06], [3.99, 5.03, 4.73], [10.4, 10.62, 5.96], [0.86, 5.08, 3.7]], "Mg": [[3.06, 10.07, 0.42], [9.45, 7.8, 6.09], [4.3, 7.55, 7.54], [5.07, 0.75, 3.06]], "N": [[4.13, 2.09, 8.72], [8.41, 2.82, 2.07], [7.96, 3.18, 4.88], [5.82, 4.0, 8.22], [8.93, 9.59, 7.07], [6.92, 0.88, 7.39], [10.1, 6.17, 4.69], [0.14, 7.58, 9.92], [7.62, 10.1, 10.18], [1.14, 2.17, 9.28], [6.79, 0.01, 2.1], [7.94, 5.5, 2.11], [10.17, 8.33, 1.78], [9.25, 1.83, 10.08], [5.1, 7.53, 0.96], [10.65, 9.0, 4.67], [7.9, 8.14, 4.38], [9.62, 0.27, 2.02], [0.1, 4.4, 7.09], [2.57, 3.72, 3.59], [0.41, 0.88, 4.27], [10.58, 4.66, 9.9]], "O": [[3.0, 8.39, 6.28], [8.53, 0.27, 4.66], [4.74, 8.05, 4.26], [8.3, 3.76, 7.63], [1.21, 10.42, 7.12], [7.51, 4.53, 10.35], [10.65, 3.47, 4.4], [2.44, 9.25, 3.87], [4.71, 9.97, 10.1], [2.53, 8.11, 0.73], [4.88, 3.35, 5.72], [2.35, 5.46, 0.75], [4.06, 10.71, 7.25], [6.22, 1.64, 10.44], [10.57, 5.46, 1.95], [5.78, 10.63, 4.7], [9.12, 6.36, 7.6], [7.65, 8.26, 1.47], [5.11, 4.96, 0.52], [4.28, 5.79, 6.57], [3.42, 0.84, 4.36], [10.35, 10.09, 9.69], [4.31, 9.91, 1.98], [3.41, 2.91, 0.37], [5.5, 6.6, 9.11], [1.57, 7.07, 3.02], [5.32, 2.94, 2.64], [2.9, 7.77, 8.95], [0.6, 7.65, 7.1], [8.02, 7.04, 9.99], [5.95, 5.43, 4.14], [1.57, 0.04, 1.41], [0.42, 2.87, 1.03], [3.9, 5.89, 2.86], [2.07, 10.54, 9.63], [9.87, 1.39, 7.19], [7.2, 5.76, 6.37], [2.37, 2.56, 6.62], [3.0, 4.86, 9.12], [5.89, 8.58, 6.61], [2.11, 5.82, 5.15]], "Zr": [[0.36, 0.95, 0.04], [8.7, 0.19, 8.66], [7.94, 1.2, 0.8], [10.18, 3.0, 8.41]]}}, "density": {"method": "The volume that VASP's r²SCAN+rVV10 gave after the learned potential's quench.", "known_error": "It was 4% from the measured density (root mean square) in 45 oxide glasses and dense films.", "g_per_cm3": 9.12}, "thermal_conductivity": {"method": "Calculated by the harmonic theory of Allen and Feldman, in r²SCAN+rVV10 without spin, by our plane-wave PAW DFT code. That relaxed the cell's atoms again at its volume, to 0.003 eV/Å, and found its force constants by perturbation theory, at 500 eV and Γ. They were interpolated to 4×4×4 wavevectors, with the long-ranged forces of the Born charges. A mode's diffusivity sums its couplings to the others by the heat flux, and we gave that sum's delta function a Gaussian's standard deviation of 1.1 meV, which is four spacings of the lower half of the modes. The modes have Bose–Einstein statistics, and the structure is frozen at every temperature. Anharmonicity, the long free paths of sound waves, any electrons' heat and a film's interfaces are left out.", "known_error": "It usually reads low, and it failed its check on films. For about 55 bulk oxide glasses at room temperature, it gave a median 0.8 of the measured value, and 0.65 to 1.1 for eight in ten. About a quarter of those were measured as diffusivities, which we multiplied by our own heat capacities. For 19 oxide and nitride films the median was 0.8 too, but that range was 0.5 to 1.6, and it predicted the changes between one laboratory's films no better than assuming none. In–Zn and In–Ga–Zn oxides read 0.45 to 0.75, and no oxide of Hf or Zr could be checked. Other temperatures are nearly unchecked, and the cold values can be much lower still, as Si₃N₄'s was at 100 K.", "at_300_k_w_per_m_k": 0.833, "along_x_y_and_z_at_300_k_w_per_m_k": [0.852, 0.792, 0.856], "by_temperature_w_per_m_k": {"100 K": 0.406, "150 K": 0.561, "200 K": 0.682, "250 K": 0.77, "300 K": 0.833, "400 K": 0.913, "500 K": 0.957, "600 K": 0.984}}, "dielectric_response": {"method": "Perturbation theory in r²SCAN+rVV10 by our DFT code, on a shifted 2×2×2 mesh, with the ions' part from the harmonic modes at Γ. One soft mode can dominate that part in a cell.", "known_error": "These weren't themselves checked against measurements. In 356 oxide cells both constants were a median 2% above those of a method in VASP, whose static constant erred by about 25% against measured oxides. That one was 1.6 to 1.8 times too high for five of nine films with much La or Zr, and only 0.4 to 0.6 of the four highest measured constants, those of Nb₂O₅, SrTa₂O₆, LaLuO₃ and a bismuth borate.", "electronic_dielectric_constant": 5.49, "static_dielectric_constant": 25.4, "mean_born_charges_e": {"Hf": 4.92, "Mg": 2.31, "N": -3.31, "O": -2.64, "Zr": 4.87}}, "notes_on_the_results": {"remarks": ["1 of the 6 melts showed Bragg peaks at first, and ended amorphous only when cooled again, faster."]}, "run_times": ["r²SCAN+rVV10 relaxation, perturbation theory with a field and Allen–Feldman sums in our DFT code (102 atoms): 1,005 s on 16 vCPUs (Intel Xeon)."]}